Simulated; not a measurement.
{"material": "amorphous La₃₁Al₃₀Zr₃₀Nb₉ oxide", "family": "amorphous high-κ oxides", "design": {"base": "Al", "second": "La", "second_percent": 31, "third": "Zr", "third_percent": 30, "fourth": "Nb", "fourth_percent": 9, "nitrogen": 0}, "nominal_atomic_percent": {"Al": 10.95, "La": 11.31, "Nb": 3.28, "O": 63.5, "Zr": 10.95}, "method": "One cell of this glass, which learned potentials quenched from the melt and DFT then relaxed. One cell's values scatter about the glass's. Springs kept the hot anions from pairing. So fast a quench leaves more disorder than a real glass has, and the composition may really crystallise or unmix. VASP then calculated the cells in r²SCAN+rVV10 at one k-point, without spin. A cell counts as relaxed if no force is over 0.15 eV/Å. A learned potential proposes how the ions follow a strain or a field, and directions in which it slides are pinned. That can leave one cell's modulus a fifth too high. The moduli are Voigt's averages, an upper bound. Neighbours are counted within 1.32 times the cation's usual distance to its three nearest anions, and their means are over the cations. The mean bond length averages each kind of bond's median. The formation energy is from the elements' crystals and molecules, whose runs had their own cutoff and k-meshes, with no correction. The electrons' responses are plain r²SCAN's. The spectrum is of independent electrons on a finer mesh, with the empty bands raised by HSE06's shift. Tauc's line is fitted where α is 30,000 to 200,000 per cm, and no gap is given where it ends well below the cells' lowest transitions. The index is at 633 nm, from ε∞ in a finite field, with that spectrum's dispersion.", "check_against_measurements": {"summary": "Against measurements on dense films and bulk glasses of oxides and oxynitrides, this method's mean error, and its root-mean-square error in a change, were: density 1% low and 5% (45 cases); Young's modulus 18% low and 21% (29 cases); index 1% high and 3% (34 cases); dielectric constant κ 3% low and 37% (76 cases); Tauc gap 13% low and 23% (31 cases, and 1 with no value). Over amorphous materials of all sorts, they were 1% high and 2% for 50 bond lengths, and 1% high and 13% for 53 coordination numbers. No formation energy or thermal conductivity was compared.", "properties": {"density": {"bar": "met", "least_change_taken_as_resolved": "12%"}, "Young's modulus": {"bar": "missed, with an error in a change of 21% (23% among films), against a bar of 11% and 64% for predicting no change", "least_change_taken_as_resolved": "26%"}, "refractive index": {"bar": "missed, with an error in a change of 4.1% among films, against a bar of 3.5% and 19% for predicting no change", "least_change_taken_as_resolved": "7%"}, "dielectric constant κ": {"bar": "missed, with an error in a change of 37% (45% among films), against a bar of 15% and 90% for predicting no change", "least_change_taken_as_resolved": "57%"}, "Tauc gap": {"bar": "missed, with an error in a change of 23%, against a bar of 9% and 39% for predicting no change", "least_change_taken_as_resolved": "26%"}, "mean bond length": {"bar": "missed, with an error in a change of 2.7% among films, against a bar of 2% and 22% for predicting no change", "least_change_taken_as_resolved": "4%"}, "mean coordination number": {"bar": "missed, with an error in a change of 13% (15% among films), against a bar of 10% and 69% for predicting no change", "least_change_taken_as_resolved": "17%"}}}, "known_limit": "In the comparison with measurements, five of nine films with much La or Zr had a calculated κ of 1.6 to 1.8 times the measured one, though two of LaLuO₃ had a third too little. So a rise in κ that comes from adding either may not be real.", "atoms_in_the_cell": {"Al": 11, "La": 11, "Nb": 4, "O": 65, "Zr": 11}, "density_g_per_cm3": 5.098, "youngs_modulus_gpa": 90.087, "mean_coordination": 5.838, "mean_bond_length_angstrom": 2.163, "formation_energy_ev_per_atom": -3.487, "bulk_modulus_gpa": 87.494, "shear_modulus_gpa": 33.908, "failures": [], "structure_from_the_learned_potential": {"cubic_cell_side_angstrom": 11.158, "positions_angstrom": {"Al": [[10.381, 0.038, 4.509], [9.939, 6.037, 7.931], [9.956, 2.365, 2.329], [5.434, 6.19, 1.473], [0.962, 0.545, 8.931], [4.377, 10.81, 7.042], [2.775, 6.75, 1.368], [0.895, 6.836, 6.166], [3.547, 7.864, 7.403], [4.086, 8.945, 4.863], [3.205, 2.255, 8.104]], "La": [[3.097, 1.439, 4.39], [3.592, 5.616, 9.421], [6.685, 0.3, 1.32], [0.904, 8.322, 9.617], [6.656, 7.002, 6.614], [2.12, 2.441, 0.799], [3.116, 5.046, 4.326], [10.872, 5.644, 0.466], [9.339, 1.929, 10.39], [7.015, 3.722, 3.055], [9.271, 2.656, 6.097]], "Nb": [[3.505, 10.142, 2.093], [7.628, 5.735, 10.093], [6.795, 8.424, 3.204], [5.949, 2.993, 6.629]], "O": [[2.43, 8.42, 1.964], [6.96, 2.088, 4.981], [1.324, 8.023, 4.916], [8.908, 0.256, 8.699], [4.483, 7.12, 0.296], [9.02, 0.303, 5.815], [8.94, 4.347, 4.42], [4.552, 0.366, 2.768], [9.935, 1.626, 3.864], [4.377, 3.212, 5.347], [10.249, 4.404, 7.332], [6.494, 6.55, 2.857], [0.499, 3.591, 10.649], [4.578, 9.958, 0.557], [1.277, 6.2, 2.489], [5.797, 0.837, 6.902], [2.362, 1.489, 9.437], [7.558, 8.238, 4.853], [0.634, 10.714, 10.344], [5.0, 10.354, 8.638], [0.858, 0.623, 5.103], [6.89, 10.084, 10.271], [8.713, 4.228, 10.36], [10.905, 10.132, 3.086], [2.125, 6.819, 7.428], [8.243, 6.198, 8.313], [9.131, 10.761, 0.433], [2.05, 0.07, 1.611], [4.267, 7.36, 5.66], [10.595, 4.013, 2.222], [5.96, 4.987, 9.524], [8.325, 2.343, 1.678], [7.493, 9.827, 7.177], [5.624, 2.506, 1.513], [11.105, 5.882, 9.245], [4.896, 8.76, 3.225], [3.135, 0.95, 6.872], [2.818, 10.044, 4.181], [9.651, 8.768, 9.15], [2.349, 3.829, 7.931], [2.395, 3.18, 3.119], [10.52, 7.274, 6.879], [3.159, 8.391, 9.279], [3.159, 9.441, 6.734], [8.882, 6.783, 0.042], [1.943, 6.377, 11.007], [5.04, 7.32, 8.218], [5.216, 10.09, 5.568], [7.133, 10.534, 3.479], [11.034, 8.519, 0.837], [7.531, 2.479, 7.652], [10.942, 1.54, 1.129], [4.842, 2.902, 8.237], [7.551, 8.849, 1.564], [0.889, 5.324, 5.232], [6.81, 1.634, 10.282], [10.048, 6.999, 3.238], [3.941, 5.706, 2.291], [6.806, 7.612, 10.212], [3.775, 3.705, 10.8], [11.013, 1.912, 8.468], [0.621, 10.359, 7.795], [10.536, 9.664, 5.604], [6.515, 4.951, 0.8], [6.508, 4.701, 6.175]], "Zr": [[0.529, 3.834, 8.675], [10.595, 5.221, 3.813], [0.507, 8.151, 2.96], [9.512, 9.905, 7.419], [6.865, 0.301, 8.658], [8.47, 8.822, 10.838], [7.031, 11.112, 5.366], [5.091, 8.766, 10.026], [1.347, 10.018, 5.849], [5.703, 3.306, 10.848], [11.05, 10.623, 1.046]]}}, "structure_relaxed_by_dft": {"cubic_cell_side_angstrom": 11.136, "positions_angstrom": {"Al": [[10.369, 0.029, 4.503], [9.916, 6.038, 7.915], [9.919, 2.388, 2.346], [5.413, 6.178, 1.469], [0.943, 0.548, 8.879], [4.395, 10.802, 7.022], [2.754, 6.747, 1.376], [0.889, 6.819, 6.159], [3.531, 7.868, 7.411], [4.067, 8.929, 4.856], [3.224, 2.253, 8.114]], "La": [[3.097, 1.446, 4.405], [3.543, 5.618, 9.411], [6.67, 0.307, 1.319], [0.9, 8.315, 9.605], [6.65, 7.011, 6.631], [2.076, 2.505, 0.863], [3.167, 5.058, 4.361], [10.821, 5.617, 0.449], [9.336, 1.926, 10.349], [6.952, 3.721, 3.086], [9.297, 2.638, 6.075]], "Nb": [[3.48, 10.134, 2.093], [7.593, 5.717, 10.075], [6.77, 8.404, 3.207], [5.987, 2.995, 6.644]], "O": [[2.389, 8.419, 1.939], [6.979, 2.079, 4.996], [1.322, 7.988, 4.895], [8.904, 0.225, 8.67], [4.455, 7.116, 0.304], [9.025, 0.276, 5.816], [8.979, 4.284, 4.328], [4.534, 0.368, 2.785], [9.936, 1.616, 3.867], [4.415, 3.214, 5.327], [10.25, 4.423, 7.276], [6.451, 6.517, 2.878], [0.458, 3.563, 10.593], [4.571, 9.929, 0.573], [1.273, 6.192, 2.492], [5.836, 0.833, 6.901], [2.337, 1.482, 9.412], [7.548, 8.235, 4.855], [0.548, 10.746, 10.305], [5.006, 10.315, 8.604], [0.862, 0.63, 5.125], [6.867, 10.061, 10.273], [8.713, 4.226, 10.314], [10.884, 10.121, 3.081], [2.102, 6.831, 7.433], [8.222, 6.169, 8.291], [9.068, 10.752, 0.463], [2.032, 0.099, 1.597], [4.258, 7.343, 5.661], [10.692, 3.97, 2.195], [5.924, 4.974, 9.496], [8.285, 2.387, 1.713], [7.484, 9.756, 7.153], [5.577, 2.502, 1.487], [11.09, 5.88, 9.213], [4.865, 8.732, 3.217], [3.164, 0.966, 6.863], [2.793, 10.016, 4.158], [9.629, 8.71, 9.137], [2.383, 3.83, 7.914], [2.414, 3.184, 3.15], [10.489, 7.283, 6.861], [3.14, 8.416, 9.254], [3.178, 9.43, 6.696], [8.832, 6.751, 0.075], [1.918, 6.364, 10.997], [5.008, 7.296, 8.218], [5.196, 10.106, 5.526], [7.112, 10.5, 3.462], [10.955, 8.52, 0.824], [7.562, 2.536, 7.649], [10.876, 1.547, 1.13], [4.876, 2.849, 8.266], [7.504, 8.79, 1.554], [0.926, 5.295, 5.246], [6.818, 1.633, 10.247], [10.026, 6.955, 3.205], [3.919, 5.69, 2.282], [6.804, 7.596, 10.155], [3.727, 3.69, 10.766], [10.989, 1.913, 8.359], [0.633, 10.3, 7.781], [10.525, 9.617, 5.576], [6.482, 4.946, 0.776], [6.507, 4.713, 6.149]], "Zr": [[0.537, 3.825, 8.622], [10.651, 5.194, 3.781], [0.481, 8.14, 2.947], [9.506, 9.826, 7.392], [6.872, 0.267, 8.666], [8.464, 8.795, 10.839], [7.039, 11.066, 5.356], [5.08, 8.75, 10.02], [1.354, 9.988, 5.83], [5.666, 3.287, 10.796], [11.002, 10.627, 1.047]]}}, "run_times": ["melt and quench on the learned potential PET-MAD-S 1.6 (with VASP's single points, to correct its pressure), 6 runs (101 to 102 atoms): 6,535 to 9,087 s each on 4 vCPUs (AMD EPYC).", "r²SCAN+rVV10 relaxation in VASP, 6 runs (101 to 102 atoms): 554 to 1,739 s each on 16 vCPUs (AMD EPYC, Intel Xeon).", "r²SCAN response to a field in VASP, 4 runs (101 to 102 atoms): 1,739 to 3,474 s each on 16 vCPUs (AMD EPYC, Intel Xeon).", "r²SCAN+rVV10 force constants in VASP, 4 runs (101 to 102 atoms): 651 to 920 s each on 16 vCPUs (AMD EPYC, Intel Xeon).", "r²SCAN+rVV10 elastic constants in VASP, 6 runs (101 to 102 atoms): 1,141 to 1,805 s each on 16 vCPUs (AMD EPYC, Intel Xeon).", "HSE06 levels in VASP, 4 runs (101 to 102 atoms): 187 to 568 s each on 16 vCPUs (AMD EPYC, Intel Xeon).", "r²SCAN optical spectrum in VASP, 4 runs (101 to 102 atoms): 1,106 to 2,032 s each on 16 vCPUs (AMD EPYC)."]}